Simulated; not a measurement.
{"film": "amorphous In–Ga–Zn oxide (In:Ga:Zn = 1:2:1)", "defect": "two H in an oxygen vacancy", "method": "Plane-wave PAW DFT in VASP 6.6.1, with the potentials In_d, Ga_d_GW, Zn, O and H, at 450 eV, in a periodic amorphous cell of about 72 metal atoms, made self-consistent at the one k-point (¼, ¼, ¼). Each run begins with a rough one in PBEsol, which in a charged cell gives a BRMIX warning, as it starts from neutral atoms. Every run is a single point at a structure that r²SCAN relaxed in our DFT code, in a cell that a learned potential had quenched. A defect's structure is a minimum from a search about one site. It needn't be the lowest there, nor its charge the stable one. The cell has one defect for about 100 O, and a uniform background cancels any charge. Its O are matched to the perfect film's by the least movement, which also names any vacant site, and a distance from the defect is from the nearest of that site and its H. r²SCAN and LAK are meta-GGAs, and HSE06 is a screened hybrid. A shift is a core electron's binding energy, as XPS sees it, less its element's mean in the perfect cell. An initial-state shift has no hole, and is that of the depth of r²SCAN's 1s level, for the metals too. A shift with the hole comes from the cost in total energy of taking an electron from one atom's O 1s, In 3d, Ga 2p or Zn 2p shell and out of the cell, while the valence electrons relax, without spin, and the atoms and the other core electrons are held. That cost less the 1s level's depth is set against its mean over eight O, or two atoms of that metal, drawn at random from the perfect cell, and the difference is added to the initial-state shift. A defect's cell is aligned with the perfect one on the levels of the half of the atoms that lie furthest from the defect. The atoms described are any hydroxyl's O, the nearest metal to any H on metal and, where electrons are trapped, the nearby metal or pair of metals whose spheres gain most s electrons in r²SCAN. Beside an H, those must also match the metals that hold the electrons in our DFT code. If that leaves no O or no metal, the most changed one is added, which is that within 4 Å whose 1s level the defect moves most, up or down. In, Ga and Zn count as bonded to O within 2.65, 2.35 and 2.5 Å, and to H within 2.45, 2.2 and 2.25, and H to O within 1.3.", "film's_making": "The film is modelled by 8 cubic, periodic and stoichiometric cells of 171 atoms, with no surface and no hydrogen of their own. A learned potential cooled each from a melt, at 10 K/ps from 1,900 to 700 K, at no pressure. r²SCAN relaxed the cells to zero pressure, though a cube keeps a shear stress of about 1 GPa, and aged them: it put a vacancy (neutral, and +2) or a proton at each O, or a hydride beside each metal atom, relaxed, undid that and relaxed again, and kept any form that was over 0.04 eV lower with no O–O or metal–metal bond. A wider search can still find lower ones. A sputtered or ALD film isn't made so, and its structure may differ.", "known_errors": "An initial-state shift can have the wrong sign beside a defect: in our first 450 or so defects, r²SCAN's hole added 0.4 to 1.0 eV at a hydroxyl, and took 0.3 to 1.0 eV from a metal with trapped electrons, 0.2 ± 0.1 from a hydride's metal and 0.1 ± 0.2 from an O beside a vacancy. Beside a charged defect that was alone, with no free carriers, the shifts would be roughly 0.2 eV higher for each positive charge and lower for each negative one, which can be 100% of them, and that isn't added. The few drawn atoms leave the zero of the shifts with a hole unsure by about 0.04 eV, or 8% of a shift of 0.5 eV. In five defects' cells, a cutoff of 600 eV or four k-points moved r²SCAN's shifts by at most 0.01 eV, or 2% of their mean size. Between gases, such shifts were within about 5% of those of PySCF with all electrons, though each metal had only two or three gases. No larger cell was tried, and no second code has repeated a film.", "lab_check": "Against hydroxyls' measured O 1s shifts in eight crystalline hydroxides and oxyhydroxides, r²SCAN's were 14% (0.16 eV) off on average, mostly too small, which passes our bar of 25%. LAK's and HSE06's were 12% off. In amorphous InGaZnO₄, ZnGa₂O₄ and ZnAl₂O₄, seven separations of O 1s from a metal's line, less the same in that metal's own oxide, were 92% (0.23 eV) off in r²SCAN, which misses that bar, though the sources themselves scatter by 0.1 to 0.3 eV. The shifts of metal–metal bonds in GaSe and InSe had the right sign and were 33% too small, but are too few for a test. No shift at a vacancy or a hydride was checked.", "series": "XPS shifts: pairs of H in oxygen vacancies in amorphous In–Ga–Zn oxide (In:Ga:Zn = 1:2:1)", "cell": {"name": "cell 4, site 90", "atoms_with_no_defect": "In18 Ga36 Zn18 O99", "side_Å": 12.97, "film's_density_g/cm³": 5.66}, "charge": "+2", "hydrogen_is": "one H on metal and a hydroxyl", "metals_about_the_vacant_site_in_the_perfect_film": "GaZn3", "atoms_within_4_Å_of_the_defect_or_described_below,_by_their_numbers_in_this_cell,_xyz_in_Å": "the vacant site: -0.59 -0.44 0.09; H 170: 0.00 0.00 0.00; H 171: -2.50 -1.49 3.07; O 125: -2.39 -0.87 3.88; O 142: -2.94 -2.31 1.98; Zn 67: 0.52 -0.25 1.61; Zn 61: -1.15 1.24 -0.30; Zn 59: -0.06 -1.93 -1.23; O 92: -1.72 -2.36 -0.42; Ga 42: -1.91 -1.87 5.31; O 74: -2.54 0.47 1.14; Ga 44: -2.86 -1.21 0.44; Ga 51: -4.72 -2.38 2.57; In 6: -2.09 1.09 3.24; O 144: -1.96 0.70 -1.97; O 121: 2.37 -0.80 1.44; O 73: 0.24 -2.09 2.33; O 156: -0.16 1.22 2.63; O 132: 0.77 -1.00 -2.63; O 152: -2.34 -3.66 5.02; In 3: -1.07 -3.56 1.40; O 137: -5.55 -1.05 3.52; O 118: 0.72 -3.31 0.05; O 88: 1.24 2.93 -0.49; O 72: -1.66 2.98 0.27; O 83: -0.13 -1.95 5.54; Ga 23: 2.07 -2.63 1.28; O 166: -4.02 -0.72 -0.90; In 9: -0.70 0.21 -3.54; O 169: -2.39 1.41 5.32; O 105: -5.36 -2.66 0.85; O 91: -5.52 -3.79 3.46; O 93: -2.74 -1.57 -6.04; Ga 52: 2.62 2.78 0.72; O 107: -1.96 -1.66 -3.37; O 99: 0.08 2.34 -3.17; O 150: 3.73 1.38 0.16; O 126: -0.40 -4.87 2.89; Ga 39: 1.63 2.82 -2.32", "atoms": [{"line": "O 1s of atom 125", "is": "a hydroxyl's O", "neighbours_(and_how_many_O_each_metal_has)": "Ga at 1.81 Å (4 O), In at 2.09 Å (5 O); H at 1.025 Å", "from_the_defect_Å": 1.02, "in_the_perfect_film": "Ga at 1.80 Å (4 O), Ga at 2.02 Å (5 O), In at 2.09 Å (5 O)", "moved_from_there_Å": 0.62, "initial-state_shift_in_r²SCAN_eV": 0.54, "of_which_the_change_from_the_perfect_film_eV": 0.88, "shift_with_the_hole_eV": {"r²SCAN": 1.21, "LAK": 1.31, "HSE06": 1.22}}, {"line": "Zn 2p of atom 67", "is": "the nearest metal to an H on metal", "neighbours": "O at 1.91, 1.94 and 2.00 Å; H at 1.71 Å; nearest metal Ga at 2.86 Å", "from_the_defect_Å": 1.71, "in_the_perfect_film": "O at 1.91, 1.94, 1.97 and 1.99 Å; nearest metal Ga at 2.85 Å", "moved_from_there_Å": 0.15, "initial-state_shift_in_r²SCAN_eV": 0.72, "of_which_the_change_from_the_perfect_film_eV": 0.96, "shift_with_the_hole_eV": {"r²SCAN": 0.4, "LAK": 0.38, "HSE06": 0.41}}], "other_atoms_within_4_Å": {"columns": "the atom (and its neighbours), its distance from the defect in Å, its initial-state shift in r²SCAN, and the change in that from the perfect film, in eV", "rows": ["O 142 (InGa2) 1.43 0.46 1.30", "Zn 61 (3 O and 1 H, was 4 O) 1.71 0.42 0.64", "Zn 59 (3 O, was 4 O) 2.06 1.05 1.07", "O 92 (InGaZn2) 2.28 0.28 1.15", "Ga 42 (4 O) 2.35 0.08 0.36", "O 74 (InGa2Zn) 2.40 0.40 0.79", "Ga 44 (4 O, was 5 O) 2.42 0.37 0.94", "Ga 51 (4 O, was 5 O) 2.45 0.02 0.40", "In 6 (5 O) 2.62 0.15 0.35", "O 144 (InZn2) 2.71 -0.53 0.20", "O 121 (Ga2Zn) 2.89 0.10 0.10", "O 73 (In2GaZn) 2.91 0.10 0.37", "O 156 (InGaZn) 2.91 0.34 0.20", "O 132 (In2Zn) 2.92 0.23 0.28", "O 152 (Ga2Zn) 2.92 0.35 0.50", "In 3 (6 O) 3.02 -0.04 0.47", "O 137 (Ga2Zn) 3.11 -0.11 0.53", "O 118 (InGa2Zn) 3.15 0.30 0.18", "O 88 (Ga2Zn) 3.22 0.37 0.01", "O 72 (GaZn2) 3.42 -0.60 0.04", "O 83 (InGa2) 3.46 -0.09 0.10", "Ga 23 (5 O) 3.58 -0.15 0.14", "O 166 (InGa2) 3.58 0.23 0.52", "In 9 (6 O) 3.61 -0.01 0.12", "O 169 (In2Ga) 3.68 0.25 0.26", "O 105 (InGa2) 3.80 -0.10 0.38", "O 91 (Ga2Zn, was Ga3Zn) 3.81 -0.26 0.29", "O 93 (Ga3) 3.87 0.73 0.47", "Ga 52 (4 O) 3.89 -0.02 0.01", "O 107 (InGa2) 3.91 0.16 0.36", "O 99 (InGa2) 3.94 0.15 0.04", "O 150 (Ga3) 3.98 0.59 0.05", "O 126 (InGaZn) 3.99 -0.20 0.22", "Ga 39 (4 O) 4.00 0.15 -0.02"]}, "initial-state_shifts_in_r²SCAN_of_the_cell's_97_O_other_than_a_hydroxyl's": {"mean_change_from_the_perfect_film_of_the_23_within_4_Å_eV": 0.36, "greatest_eV": {"here": 0.84, "at_the_same_sites_in_the_perfect_film": 0.71}, "number_over_+0.8_eV": {"here": 1, "at_the_same_sites_in_the_perfect_film": 0}}, "rough_addition_to_the_shifts_beside_the_defect_if_it_were_alone,_with_no_background_or_free_carriers,_as_a_point_charge_in_the_film's_calculated_static_permittivity_eV": 0.43, "mean_seconds_for_one_hole_on_16_vCPUs,_with_the_last_two_starting_from_r²SCAN's_orbitals": {"the start in PBEsol": 284, "r²SCAN": 508, "LAK": 528, "HSE06": 2666}, "run_times": ["r²SCAN ground state, with core levels and field gradients, in VASP, 2 runs (171 to 172 atoms): 659 to 1,137 s each on 16 vCPUs (AMD EPYC, Intel Xeon).", "single points with a core hole in r²SCAN, then LAK, then HSE06, in VASP, 2 runs (172 atoms): 3,671 to 4,305 s each on 16 vCPUs (AMD EPYC).", "LAK ground state, with core levels and field gradients, in VASP (172 atoms): 1,011 s on 16 vCPUs (AMD EPYC).", "HSE06 ground state, with core levels and field gradients, in VASP (172 atoms): 3,375 s on 16 vCPUs (Intel Xeon)."]}